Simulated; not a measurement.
{"formula": "RbMgBO3", "space_group": "P2_13", "property": "Bader charges", "method": {"name": "r²SCAN, with Bader's analysis of the density", "program": "our DFT code", "known_error": "In our tests on over 100 crystals, our DFT code's and VASP's mean charges of an element differed by 0.01 e in the median, and by about 0.3 e at most, in perchlorates, where our DFT code's match a calculation with all the electrons."}, "notes": ["A Bader charge is not an oxidation state: in a salt it's usually smaller, and in an alloy it also counts how the atoms share the space.", "Our own script averages the atoms' charges, and gives any maximum of the density on a bond between two like atoms of a non-metal or metalloid to those atoms.", "The remaining notes are on the crystal's structure and ground state.", "The gap in r²SCAN is typically 20 to 30% too narrow, by our tests."], "structure": {"cell": {"a": 6.936}, "sites": [["Rb", "4a", 0.1079, 0.1079, 0.1079], ["Mg", "4a", 0.39, 0.39, 0.39], ["B", "4a", 0.8531, 0.8531, 0.8531], ["O", "12b", 0.0002, 0.347, 0.7797]], "relaxed_in": "r²SCAN", "starting_structure": "a calculated one from the Materials Project"}, "values": {"mean_charges_e": {"Rb": 0.87, "Mg": 1.76, "B": 2.38, "O": -1.67}, "mean_basin_volumes_Å3": {"Rb": 24.9, "Mg": 4.9, "B": 1.7, "O": 17.1}}, "ground_state": {"method": "r²SCAN", "program": "our DFT code", "energy_above_hull_meV_per_atom": 0, "magnetic_order": "none"}, "run_times": {"this_property": ["Our DFT code, r²SCAN single point with Bader charges (24 atoms, 108 k-points): 27 s on 4 vCPUs (AMD EPYC)."]}}